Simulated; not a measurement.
{"formula": "PtHg2", "space_group": "P4/mmm", "property": "relaxed structure and ground state", "method": {"name": "vdW-DF2", "program": "VASP 6.6.1", "in_general": "The crystal is relaxed with density functional theory in VASP, a plane-wave PAW code, using vdW-DF2, a nonlocal van der Waals functional, with spin. DFT starts from a learned potential's guess (PET-MAD or PET-OMat) where that lies near the starting structure, and from the starting structure too where the guess goes far. A few collinear magnetic orders are tried wherever a moment survives, and the relaxation keeps the starting symmetry unless such an order lowers it. All this is at 0 K, for perfectly ordered crystals, without zero-point energy, spin–orbit coupling or a Hubbard U. VASP gives the energies, forces and stresses, and our own optimiser moves the atoms and the cell, with the stress corrected for the finite cutoff."}, "structure": {"cell": {"a": 5.046, "c": 3.11}, "sites": [["Pt", "1a", 0, 0, 0], ["Hg", "2e", 0, 0.5, 0.5]], "relaxed_in": "vdW-DF2", "starting_structure": "a measured one from the Crystallography Open Database", "before_relaxation": {"space_group": "P4/mmm", "cell": {"a": 4.687, "c": 2.913}, "sites": [["Pt", "1a", 0, 0, 0], ["Hg", "2e", 0, 0.5, 0.5]]}}, "values": {"volume_Å3_per_atom": 26.39, "density_g_per_cm3": 12.51, "formation_energy_eV_per_atom": 0.17, "band_gap_eV": 0.0, "magnetic_order": "none"}, "measured": ["Measured at an unlisted temperature: a = 4.687 Å and c = 2.913 Å (Monatshefte für Chemie 84, 211, 1953; COD 1523216). The relaxed volume is 23.7% larger."], "notes_on_the_results": {"notes": ["Relaxed PtHg₂: space group P4/mmm, 3 atoms in the primitive cell, 26.39 Å³ per atom, 12.51 g/cm³", "Neighbours: Pt has 8 Hg at 2.96 Å and 2 Pt at 3.11 Å. Hg has 4 Pt at 2.96 Å and 2 Hg at 3.11 Å.", "Formation energy: 0.170 eV per atom, from fcc Pt (space group Fm-3m) and fcc Hg (space group Fm-3m, not its usual form).", "Magnetism: no moments. No lower state came from starting with parallel spins.", "Band gap (vdW-DF2): none, so it is a metal. The density of states at the Fermi level, averaged over about 0.1 eV, is 0.36 per eV per atom."]}, "run_times": {"this_calculation": ["VASP, vdW-DF2 single point, 3 runs (3 atoms, light settings): from 23 s (300 k-points) to 61 s (72 k-points, spin-polarised) on 16 vCPUs (AMD EPYC), summing to 2.2 min.", "The learned potential PET-OMat, finite-difference Hessian to precondition DFT's relaxation, 2 runs (3 atoms): 10 to 13 s each on 4 vCPUs (Intel Xeon).", "VASP, vdW-DF2 relaxation, 2 runs (3 atoms, 4 steps): 54 s (250 k-points) and 3.7 min (1,408 k-points) on 16 vCPUs.", "VASP, vdW-DF2 single point with band energies (3 atoms, 576 k-points, bands at 163 k-points): 71 s on 16 vCPUs (AMD EPYC).", "Together these used 2.1 vCPU-hours."]}}